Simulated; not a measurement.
{"formula": "GeSb2Te4", "space_group": "R3m", "property": "lattice thermal conductivity", "of": {"temperature_K": 300}, "method": {"name": "the phonons' Boltzmann equation with three-phonon, four-phonon and isotope scattering, and wave-like tunnelling between branches, on forces from r²SCAN+rVV10", "program": "The DFT code, phono3py 4.13 and FourPhonon 1.3, with our own scripts for the force constants", "known_error": "In our test of r²SCAN+rVV10 near 300 K on 14 crystals of layers or chains, and none of molecules, it was typically a factor of 1.4 from the measured value, and mostly too high."}, "notes": ["The crystal is taken as perfectly ordered, and any mixing of its elements on one kind of site, as in a solid solution, would usually lower the conductivity, and greatly if their masses differ widely.", "The conductivity is a mean over directions, for the perfect lattice as it is at 0 K, whether or not that survives to this temperature.", "Across weak bonds the value is the least sure: in three layered crystals, other random supercells moved it by 11 to 24%, and the ratio of the best direction to the worst by up to 37%.", "The strongest bonds set the cubic forces' share, which says little of a loosely held atom.", "The carriers' medians are weighted by the heat that each mode carries, and that of the free path needn't be the product of the other two. These medians follow whichever modes still carry the heat, so more scattering can raise them.", "The carriers' speed along a direction is only its part that way, and the figures that name no direction are of the mean.", "Branches are counted from the lowest at each wavevector.", "The phonons' mesh has 1,521 wavevectors, and a listed mode's share of the heat is that of all its equivalent wavevectors together. The modes nearest Γ also stand for the longer waves that the mesh misses, so their shares, and those of the lowest frequencies, depend on the mesh.", "Tunnelling between branches is in the conductivity, and is left out of the shares of the heat and of the medians. Tunnelling isn't calculated again for any figure in grains, with one isotope or without four-phonon scattering.", "The grains' walls are taken to scatter every phonon.", "Wavevectors q are in the reciprocal axes of the conventional cell.", "The values leave out spin–orbit coupling.", "The remaining notes are on the crystal's structure and ground state.", "Without spin–orbit coupling, a narrow gap in r²SCAN+rVV10 of a compound of Sb, Te, Hg or Tl can be too wide as well as too narrow.", "With spin–orbit coupling a gap in r²SCAN+rVV10 is usually too narrow, so it needn't be nearer the real one than the gap without."], "caution": "Some of these results are doubtful; see the notes after them.", "values": {"conductivity_W_per_m_K": 1.3, "conductivity_by_axis_W_per_m_K": {"a": 1.8, "b": 1.8, "c": 0.5}, "isotopically_pure_conductivity_W_per_m_K": 1.4, "conductivity_in_100_nm_grains_W_per_m_K": 1.1, "lattice_thermal_diffusivity_mm2_per_s": 1.0, "isochoric_heat_capacity_MJ_per_m3_K": 1.3, "heat_carriers": {"median_free_path_nm": 11, "median_speed_km_per_s": 1.3, "median_lifetime_ps": 8.1, "percent_of_heat_capacity_that_carries_half_the_heat": 2.8}, "heat_carriers_along_the_best_direction": {"median_speed_km_per_s": 1.1, "median_lifetime_ps": 7.2, "percent_of_heat_capacity_that_carries_half_the_heat": 2.3}, "heat_carriers_along_the_worst_direction": {"median_speed_km_per_s": 0.72, "median_lifetime_ps": 25, "percent_of_heat_capacity_that_carries_half_the_heat": 0.2}, "frequency_below_which_heat_is_carried_cm-1": {"50%": 36, "90%": 87}, "percent_of_heat_by_frequency_cm-1": {"0 to 20": 20, "20 to 40": 34, "40 to 60": 22, "60 to 80": 12, "80 to 100": 3, "100 to 120": 2, "120 to 140": 3, "over 140": 3}, "percent_of_heat_by_branch": {"1": 23, "2": 18, "3": 21, "4": 7, "5": 7, "6": 5, "7 to 21": 21}, "modes_that_carry_the_most_heat": [{"branch": 3, "at": "q = (0, 1/13, 1/3)", "equivalent_wavevectors": 6, "frequency_cm-1": 23, "speed_km_per_s": 2.8, "lifetime_ps": 34, "percent_of_heat": 3.3}, {"branch": 3, "at": "q = (1/13, 0, 0)", "equivalent_wavevectors": 6, "frequency_cm-1": 24, "speed_km_per_s": 2.9, "lifetime_ps": 25, "percent_of_heat": 3.0}, {"branch": 3, "at": "q = (0, 0, 1/3)", "equivalent_wavevectors": 2, "frequency_cm-1": 6, "speed_km_per_s": 2.4, "lifetime_ps": 290, "percent_of_heat": 2.2}, {"branch": 2, "at": "q = (1/13, 0, 0)", "equivalent_wavevectors": 6, "frequency_cm-1": 13, "speed_km_per_s": 2.3, "lifetime_ps": 29, "percent_of_heat": 2.1}, {"branch": 1, "at": "q = (1/13, 0, 1/3)", "equivalent_wavevectors": 6, "frequency_cm-1": 11, "speed_km_per_s": 1.9, "lifetime_ps": 44, "percent_of_heat": 2.0}, {"branch": 1, "at": "q = (1/13, 0, 0)", "equivalent_wavevectors": 6, "frequency_cm-1": 12, "speed_km_per_s": 1.8, "lifetime_ps": 30, "percent_of_heat": 1.3}, {"branch": 2, "at": "q = (1/13, 0, 1/3)", "equivalent_wavevectors": 6, "frequency_cm-1": 11, "speed_km_per_s": 1.6, "lifetime_ps": 44, "percent_of_heat": 1.3}, {"branch": 1, "at": "q = (0, 1/13, 1/3)", "equivalent_wavevectors": 6, "frequency_cm-1": 14, "speed_km_per_s": 2.2, "lifetime_ps": 21, "percent_of_heat": 1.3}], "heat_capacity_weighted_anharmonic_linewidth_percent_of_frequency": 2.8, "cubic_forces_at_classical_thermal_displacements_percent_of_harmonic": 20, "four_phonon_percent_of_heat_carrying_phonons_scattering": 9, "tunnelling_percent_of_conductivity": 12}, "measured": ["Measured on GeSb2Te4 (alloy, R-3m): thermal conductivity 1.4 W/(m K) (in the basal plane, 300 K, less the electrons' part, total conductivity less Wiedemann-Franz electronic part).", "Measured on GeSb2Te4 (alloy, R-3m): thermal conductivity 0.4 W/(m K) (along c, 300 K, less the electrons' part, total conductivity less Wiedemann-Franz electronic part)."], "structure": {"cell": {"a": 4.243, "c": 41.948}, "sites": [["Ge", "3a", 0, 0, 0], ["Sb", "3a", 0, 0, 0.1452], ["Sb", "3a", 0, 0, 0.5739], ["Te", "3a", 0, 0, 0.2821], ["Te", "3a", 0, 0, 0.4379], ["Te", "3a", 0, 0, 0.7], ["Te", "3a", 0, 0, 0.8603]], "relaxed_in": "r²SCAN+rVV10", "starting_structure": "a calculated one from the Materials Project"}, "ground_state": {"method": "r²SCAN+rVV10", "program": "dft", "energy_above_hull_meV_per_atom": 15, "magnetic_order": "none"}, "notes_on_the_results": {"notes": ["The force constants were fitted to the forces in 178 randomly displaced supercells, without the long-range forces of Born charges, which couldn't be calculated.", "The conductivity would be 10% higher without four-phonon scattering, and 2% lower in the relaxation-time approximation.", "Our own correction for the longest sound waves, which phono3py's mesh samples poorly, gives 6% of the conductivity.", "A separate calculation of its harmonic spectrum, by frozen waves, found no imaginary mode at its own wavevectors.", "The remaining notes are on the crystal's structure and ground state.", "Another structure of this formula, one from Alexandria in space group R-3m, lies 7 meV per atom below the crystal."]}, "run_times": {"this_property": ["Drawing of randomly displaced supercells: 1 s on 4 vCPUs (AMD EPYC).", "r²SCAN+rVV10 single point, 182 runs: from 11 s (28 atoms, 18 k-points) to 72 s (35 atoms, 24 k-points) on 16 vCPUs, summing to 65 min.", "phono3py and FourPhonon, phonon Boltzmann transport with three-phonon scattering and randomly sampled four-phonon processes, after a fit of force constants to given forces (7 atoms, 1,521 three-phonon q-points): 4.4 min on 16 vCPUs (Intel Xeon).", "Together these used 18 vCPU-hours."]}}